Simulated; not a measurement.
{"formula": "YAg2BiS4", "space_group": "P2/m", "property": "orbital make-up of the electronic states", "method": {"name": "r²SCAN, with Löwdin's projections of the states", "program": "our DFT code", "known_error": "In our tests on 61 crystals, our DFT code and VASP agreed within 0.05 eV on a centre and 1 point on a share nine times in ten, but another choice of orbitals often changes a share by 10 to 60% of itself, and typically moves a centre by 0.1 eV, or by 0.3 for an early metal's d and 0.7 for a metal's p."}, "notes": ["Our DFT code projects the states on free atoms' orbitals, made orthogonal by Löwdin's method, and our own script averages over energy, so counts and shares are approximate.", "A shell's centre is the mean energy of the middle 80% of its filled states, over all its element's atoms, and its marks are the means around their 10% and 90% points. Its count includes its share of the bonds, so a formally empty shell has one too.", "Energies are from the valence-band top, and states are counted down to −12 eV, or −17 for Y 4d, Bi 6s, Bi 6p and S 3p. A shell may have gaps between its marks, so its centre is a mean and needn't be a level. Weight in a distant band can pull a mark far out, and the centre too.", "The shares of the highest filled and the lowest empty state are means over any states that are degenerate with them. Those within 0.3 eV can differ, since a flatter band nearby can outweigh that state.", "The rest of the states lies in shells that aren't named, such as most elements' outer s, or in no orbital, as between the atoms. At the lowest empty state it is so large that the named shells are a poor description. Most metals' empty p shells aren't projected on, so their neighbours' counts and shares take in part of that weight.", "The d shell of Y is wide enough to take in part of the neighbours' states, so its weight in the filled states can be too high.", "These states are calculated without spin–orbit coupling, which would split Bi 6p.", "The remaining notes are on the crystal's structure and ground state.", "r²SCAN puts Cu's and Ag's filled d levels too high, so such a compound's gap is typically 0.6 to 1.1 eV too narrow, and can close.", "With spin–orbit coupling a gap in r²SCAN is usually too narrow, so it needn't be nearer the real one than the gap without."], "structure": {"cell": {"a": 6.665, "b": 4.013, "c": 6.997, "beta": 110.72}, "sites": [["Ag", "1a", 0, 0, 0], ["Ag", "1f", 0, 0.5, 0.5], ["Y", "1e", 0.5, 0.5, 0], ["Bi", "1g", 0.5, 0, 0.5], ["S", "2m", 0.2561, 0, 0.756], ["S", "2n", 0.2485, 0.5, 0.2413]], "relaxed_in": "r²SCAN", "starting_structure": "a calculated one from the Alexandria database"}, "values": {"filled_shells": {"Ag 4d": {"electrons_per_atom": 9.9, "centre_eV": -3.36, "lower_mark_eV": -4.5, "upper_mark_eV": -1.7}, "Y 4d": {"electrons_per_atom": 1.7, "centre_eV": null, "lower_mark_eV": null, "upper_mark_eV": -1.3}, "Bi 6s": {"electrons_per_atom": 2.0, "centre_eV": -10.51, "lower_mark_eV": -14.2, "upper_mark_eV": -3.0}, "Bi 6p": {"electrons_per_atom": 2.1, "centre_eV": null, "lower_mark_eV": null, "upper_mark_eV": -1.7}, "S 3p": {"electrons_per_atom": 4.8, "centre_eV": -3.1, "lower_mark_eV": -5.1, "upper_mark_eV": -1.1}}, "shares_within_0.3_eV_of_the_valence_band_top_percent": {"S 3p": 65, "Ag 4d": 18, "Bi 6s": 9, "Y 4d": 4, "Bi 6p": 1, "the rest": 2}, "shares_within_0.3_eV_of_the_conduction_band_bottom_percent": {"Bi 6p": 55, "S 3p": 8, "Y 4d": 1, "Ag 4d": 1, "the rest": 36}, "shares_of_the_highest_filled_state_percent": {"S 3p": 71, "Ag 4d": 17, "Bi 6s": 10, "the rest": 2}, "shares_of_the_lowest_empty_state_percent": {"Bi 6p": 56, "S 3p": 2, "Ag 4d": 1, "the rest": 41}}, "ground_state": {"method": "r²SCAN", "program": "our DFT code", "energy_above_hull_meV_per_atom": 26, "magnetic_order": "none"}, "notes_on_the_results": {"notes": ["Part of Y 4d lies far down, among the s bands, which pull its lower mark down to −12.9 eV, and can pull its centre too, which comes out at −4.42 eV, so neither is given as a value.", "Part of Bi 6p lies far down, among the s bands, which pull its lower mark down to −12.8 eV, and can pull its centre too, which comes out at −5.07 eV, so neither is given as a value."]}, "run_times": {"this_property": ["Our DFT code, r²SCAN single point with density of states (8 atoms, 96 k-points, 1,134-point k-mesh for the density of states): 17 s on 16 vCPUs (AMD EPYC)."]}}